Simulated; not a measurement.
{"formula": "La6Ga2N", "space_group": "C2/m", "property": "Bader charges", "method": {"name": "r²SCAN, with Bader's analysis of the density", "program": "our DFT code", "known_error": "In our tests on over 100 crystals, our DFT code's and VASP's mean charges of an element differed by 0.01 e in the median, and by about 0.3 e at most, in perchlorates, where our DFT code's match a calculation with all the electrons."}, "notes": ["A Bader charge is not an oxidation state: in a salt it's usually smaller, and in an alloy it also counts how the atoms share the space.", "Our own script averages the atoms' charges, and gives any maximum of the density on a bond between two like atoms of a non-metal or metalloid to those atoms.", "Electrons between the atoms, as in an electride, count as an atom's unless the density has a maximum there."], "values": {"mean_charges_e": {"La": 0.97, "Ga": -1.83, "N": -1.81}, "mean_basin_volumes_Å3": {"La": 27.4, "Ga": 38.3, "N": 13.5}, "electrons_outside_the_atoms_per_formula_unit": 0.32}, "structure": {"cell": {"a": 12.353, "b": 7.15, "c": 7.134, "beta": 125.19}, "sites": [["La", "4i", 0.2444, 0, 0.2927], ["La", "8j", 0.0261, 0.2459, 0.7813], ["Ga", "4i", 0.2503, 0, 0.7535], ["N", "2a", 0, 0, 0]], "relaxed_in": "r²SCAN", "starting_structure": "a calculated one from the Alexandria database"}, "ground_state": {"method": "r²SCAN", "program": "our DFT code", "energy_above_hull_meV_per_atom": 101, "magnetic_order": "none"}, "notes_on_the_results": {"notes": ["The density has maxima away from the nuclei, whose 0.32 electrons per formula unit belong to no atom."]}, "run_times": {"this_property": ["Our DFT code, r²SCAN single point with Bader charges (9 atoms, 7×7×7 k-mesh): 30 s on 16 vCPUs (Intel Xeon)."]}}